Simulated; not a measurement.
{"formula": "Li2HfO3", "space_group": "C2/c", "property": "point defect", "of": {"defect": "interstitial Hf"}, "method": {"name": "HSE06 supercell at one k-point, with the atoms held where r²SCAN left them after a search in PBEsol, and corrected for its size", "program": "VASP 6.6.1, with our DFT code for the band gap and the permittivities, and pydefect 0.10.1 for the correction"}, "notes": ["Charges from +4 to −4 were calculated, in a supercell of 96 atoms whose images lie 10.7 Å apart. There, at one mean-value k-point, away from Γ, VASP relaxed 20 defect structures with PBEsol, and then, with r²SCAN, the best at each charge that the defect held. A relaxation stops, often at its first step in the second functional, once it is predicted to gain under 4 meV more in the first or 8 meV in the second, and that gain is counted. One that runs out of steps may have up to 50 meV left. The size correction (after Kumagai and Oba) uses a static permittivity of 19 to 47 by axis.", "The remaining notes are on the crystal's structure and ground state.", "The gap in r²SCAN is typically 20 to 30% too narrow, by our tests."], "caution": "Some of these results are doubtful; see the notes after them.", "structure": {"cell": {"a": 5.363, "b": 8.967, "c": 5.359, "beta": 112.29}, "sites": [["Li", "4e", 0, 0.2407, 0.25], ["Li", "4e", 0, 0.9249, 0.25], ["Hf", "4e", 0, 0.5913, 0.25], ["O", "4c", 0.25, 0.25, 0], ["O", "8f", 0.2298, 0.4243, 0.5135]], "relaxed_in": "r²SCAN", "starting_structure": "a calculated one from the Materials Cloud three-dimensional crystals database, as copied in the data set Massive Atomic Diversity"}, "values": {"host_band_gap_eV": 6.02, "stable_charges": [4, 2, 0, -1, -2], "further_charges_may_be_stable": true, "transition_levels": [{"charges": "+4/+2", "above_valence_band_eV": 4.74, "below_conduction_band_eV": 1.28}, {"charges": "+2/0", "above_valence_band_eV": 5.32, "below_conduction_band_eV": 0.7}, {"charges": "0/-1", "above_valence_band_eV": 5.78, "below_conduction_band_eV": 0.23}, {"charges": "-1/-2", "above_valence_band_eV": 5.79, "below_conduction_band_eV": 0.22}]}, "ground_state": {"method": "r²SCAN", "program": "our DFT code", "energy_above_hull_meV_per_atom": 0, "magnetic_order": "none"}, "notes_on_the_results": {"notes": ["VASP then ran HSE06 on nine of the defect's structures and on the perfect cell, with the atoms held. Those are the states that were stable in r²SCAN or might become so, with any other spin that lay lowest in PBEsol but that neither of the two could hold, and the hybrid hasn't tested any other charge. The valence-band top is the perfect cell's highest level, moved by r²SCAN's step from its k-point to the true top, and the gap of 6.0 eV is HSE06's by our DFT code. These values leave out spin–orbit coupling, which narrows the ground state's gap by 0.02 eV.", "As the Fermi level rises through the gap, the defect's charge goes from +4 to +2, then 0, then −1, then −2. (+4/+2) lies 4.74 eV above the valence-band top and 1.28 eV below the conduction-band bottom. It takes more than one electron at once, but there the charge +3 lies 0.02 eV higher, so near that a negative U isn't shown. (+2/0) lies 5.32 eV above the valence-band top and 0.70 eV below the conduction-band bottom. It takes more than one electron at once, but there the charge +1 lies 0.04 eV higher, so near that a negative U isn't shown. (0/−1) lies 5.78 eV above the valence-band top and 0.23 eV below the conduction-band bottom. (−1/−2) lies 5.79 eV above the valence-band top and 0.22 eV below the conduction-band bottom.", "Counting from the valence-band top, the study from r²SCAN's energies, in the same gap, has (+4/+2) at 4.74 eV; (+2/0) at 5.26 eV; (0/−1) at 5.66 eV; (−1/−2) at 5.73 eV.", "At a charge of +4, it has 6 O at 2.03 to 2.17 Å, and one Li atom has moved 2.7 Å away from it. At a charge of +2, it has 6 O at 2.16 to 2.22 Å, and one Li atom has moved 2.7 Å away from it. At a charge of 0, it has 6 O at 2.14 to 2.40 Å, and one Li atom has moved 2.7 Å away from it. At a charge of −1, with one unpaired electron and 62% of the atoms' spin on two Hf, it has 6 O at 2.24 to 2.36 Å, and one Li atom has moved 2.7 Å away from it. At a charge of −2, it has 6 O at 2.27 to 2.38 Å and 1 Li at 2.75 Å, and one Li atom has moved 2.7 Å away from it.", "Where Hf has a partly filled d or f shell, its levels are less sure, since its structures and spins come from semilocal functionals, and a hybrid too can misplace such a shell. That near the conduction-band bottom, and at so high a charge, (−1/−2) may not lie in the gap at all, given the error of the correction for the cell's size.", "Each charge's spin was chosen at a k-point that splits degenerate levels, and in PBEsol unless another came close there, so a higher one may be the true one. Only its likeliest places were calculated, so a lower one may have been missed. At a charge of +4, +2, 0, −1 and −2 it has pushed one Li so far that it may have taken that atom's site, and left that atom as the interstitial. The two may then cost less apart. Only the nearest neighbours are listed, so longer bonds may be left out.", "The charge −1 is stable by only 0.01 eV, which is within this method's error, so it may not be stable at all. In the study in r²SCAN, the last electron at a charge of −1 and −2 is bound hardly more deeply, if at all, than one that traps itself in the perfect crystal, which gains 0.32 eV with its self-interaction avoided. So it may belong or pass to the host, and those charges may not be stable. HSE06 often makes so wide a gap too narrow, by a few tenths of an eV or, in the widest, by over 2 eV, so levels may lie further from one edge or both than is given, and one just inside the true gap may be missed."], "on_the_method": {"known_error": "This sort of defect wasn't checked systematically, but donors' levels deeper than 0.1 eV were 0.3 eV from measured ones on average, and anion vacancies' 0.5 eV."}}, "run_times": {"this_property": ["Our DFT code, r²SCAN single point (12 atoms, 84 k-points): 6 s on 4 vCPUs (Intel Xeon 6975P-C).", "Our DFT code, HSE06 single point with band energies (12 atoms, 60 k-points, bands at 3 k-points): 42 s on 16 vCPUs (Intel Xeon).", "Our DFT code, r²SCAN single point with band energies (12 atoms, 180 k-points, bands at 4 k-points): 26 s on 4 vCPUs (Intel Xeon 6975P-C).", "Our DFT code, r²SCAN DFPT Γ-point phonons, permittivity and Born charges with their ground state (12 atoms, 84 k-points, further k-points of its own for the field's response): 33 s on 4 vCPUs (AMD EPYC 9R45).", "pydefect, finite-size charge corrections, 36 runs: 2 to 5 s each on 4 vCPUs, summing to 1.7 min.", "Its runs, timed or not, include those on the perfect crystal, and the semilocal search for the defect's structures."]}}